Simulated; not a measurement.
{"formula": "Tl3La2AcTe6", "space_group": "C2/m", "property": "band gap", "method": {"name": "HSE06, without phonons or spin–orbit coupling, but for the values that name the coupling", "program": "dft", "known_error": "In our tests on 150 semiconductors to which it gave 1 to 4 eV, HSE06 missed the measured gap by 0.3 eV on average, and was up to about 1 eV too narrow in ionic ones."}, "notes": ["The change that spin–orbit coupling makes to the gap is from HSE06 made self-consistent with it.", "In our tests on 16 gaps under 4 eV, HSE06 with the coupling was 0.2 eV narrower than measured on average, and it can be 1 eV narrower in an ionic crystal.", "Coordinates of k are in the reciprocal axes of the conventional cell."], "values": {"band_gap_eV": 1.45, "gap_type": "indirect", "valence_top_at": "zone-boundary point k = (0, 0, 0.5)", "conduction_bottom_at": "zone-boundary point k = (0.5, 0.5, −0.5)", "least_direct_gap_eV": 2.28, "least_direct_gap_at": "zone-boundary point k = (0, 0, 0.5)", "band_gap_with_spin_orbit_eV": 1.34, "least_direct_gap_with_spin_orbit_eV": 1.98}, "structure": {"cell": {"a": 8.113, "b": 14.047, "c": 8.474, "beta": 108.6}, "sites": [["Tl", "2a", 0, 0, 0], ["Tl", "4g", 0, 0.3353, 0], ["La", "4h", 0, 0.167, 0.5], ["Ac", "2d", 0, 0.5, 0.5], ["Te", "4i", 0.2343, 0, 0.7264], ["Te", "8j", 0.2467, 0.3296, 0.7286]], "relaxed_in": "r²SCAN+rVV10", "starting_structure": "a calculated one from the Alexandria database"}, "ground_state": {"method": "r²SCAN+rVV10", "program": "dft", "energy_above_hull_meV_per_atom": 10, "band_gap_eV": 1.29, "band_gap_with_spin_orbit_eV": 1.2, "magnetic_order": "none"}, "run_times": {"this_property": ["HSE06 single point with band energies, 2 runs (12 atoms): 10 s (8 k-points, bands at 1 k-point) and 21 s (3×3×3 k-mesh, bands at 7 k-points) on 32 vCPUs (AMD EPYC).", "HSE06+SOC single point with band energies (12 atoms, 8 k-points, bands at 1 k-point): 5.0 min on 32 vCPUs (AMD EPYC).", "Together these used 3.0 vCPU-hours."]}}